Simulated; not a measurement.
{"formula": "Ti2Be17", "space_group": "P6_3/mmc", "property": "Bader charges", "method": {"name": "r²SCAN, with Bader's analysis of the density", "program": "our DFT code", "known_error": "In our tests on over 100 crystals, our DFT code's and VASP's mean charges of an element differed by 0.01 e in the median, and by about 0.3 e at most, in perchlorates, where our DFT code's match a calculation with all the electrons."}, "notes": ["A Bader charge is not an oxidation state: in a salt it's usually smaller, and in an alloy it also counts how the atoms share the space.", "Our own script averages the atoms' charges, and gives any maximum of the density on a bond between two like atoms of a non-metal or metalloid to those atoms.", "Electrons between the atoms, as in an electride, count as an atom's unless the density has a maximum there."], "caution": "Some of these results are doubtful; see the notes after them.", "structure": {"cell": {"a": 7.331, "c": 7.157}, "sites": [["Ti", "2b", 0, 0, 0.25], ["Ti", "2c", "1/3", "2/3", 0.25], ["Be", "4f", "1/3", "2/3", 0.602], ["Be", "6g", 0.5, 0, 0], ["Be", "12j", 0.3703, 0.0395, 0.25], ["Be", "12k", 0.1644, 0.3288, 0.0152]], "relaxed_in": "r²SCAN", "starting_structure": "a calculated one from the Materials Project"}, "values": {"mean_charges_e": {"Ti": 1.31, "Be": null}, "mean_basin_volumes_Å3": {"Ti": 10.6, "Be": 4.3}, "electrons_outside_the_atoms_per_formula_unit": null}, "ground_state": {"method": "r²SCAN", "program": "our DFT code", "energy_above_hull_meV_per_atom": 0, "magnetic_order": "none"}, "notes_on_the_results": {"notes": ["The density has maxima away from the nuclei, whose 19.30 electrons per formula unit belong to no atom.", "Some are so faint that a small change of the density could remove them. Be has +0.98 e with them and about +0.82 without, so its charge is not settled.", "The basins leave out 44% of the cell, where the density is under 0.001 electrons per bohr³ or belongs to no atom."]}, "run_times": {"this_property": ["Our DFT code, r²SCAN single point with Bader charges (38 atoms, 7×7×7 k-mesh): 2.7 min on 16 vCPUs (AMD EPYC)."]}}